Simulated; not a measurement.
{"formula": "Si", "space_group": "Cmcm", "property": "self-trapping of a carrier as a small polaron", "of": {"carrier": "electron"}, "method": {"name": "r²SCAN supercell at one k-point, searched from several distortions in PBEsol, with the carrier's self-interaction avoided by taking its energy from an orbital of the distorted, neutral cell and its forces from a run with a twentieth of it", "program": "VASP 6.6.1, with our DFT code for the permittivities", "known_error": "In 34 cases in oxides and halides, of which only three were free holes, it agreed with measurement on whether a carrier traps itself."}, "caution": "The crystal's structure or ground state is in some doubt; see the notes after the results.", "structure": {"cell": {"a": 3.83, "b": 10.719, "c": 12.685}, "sites": [["Si", "8f", 0, 0.0287, 0.0906], ["Si", "8f", 0, 0.2427, 0.0549], ["Si", "8f", 0, 0.4287, 0.1573]], "relaxed_in": "r²SCAN", "starting_structure": "a calculated one from the Materials Project"}, "values": {"trapping_energy_eV": 0.0}, "ground_state": {"method": "r²SCAN", "program": "our DFT code", "energy_above_hull_meV_per_atom": 110, "magnetic_order": "none"}, "notes_on_the_results": {"notes": ["The supercell has 60 atoms, and its images lie 10.7 Å apart. In that cell, at one mean-value k-point, away from Γ, VASP relaxed one starting distortion with PBEsol, in which it never bound the electron, and then that one with r²SCAN. In r²SCAN, at that k-point, the undistorted cell's lowest empty orbital is 100% on Si, counting only what lies within spheres about the atoms, which would miss much of it if it is s-like.", "No self-trapped electron was found. From the likeliest starting structure it spread too far to count as localised in both functionals, even when the forces that it exerts on the atoms were artificially increased. So the trapping energy is given as 0. A large polaron, wider than the cell, isn't ruled out.", "The remaining notes are on the crystal's structure and ground state.", "Another structure of this formula, a measured one (COD 4104917) in space group Fd-3m, lies 110 meV per atom below the crystal.", "At its size, the gap in r²SCAN is typically 20 to 40% too narrow, by our tests, and can be under half the real one."]}, "run_times": {"this_property": ["Our DFT code, r²SCAN single point (12 atoms, 40 k-points): 6 s on 4 vCPUs (AMD EPYC).", "Our DFT code, r²SCAN DFPT Γ-point phonons, permittivity and Born charges with their ground state (12 atoms, 180 k-points, 640-point k-mesh for the density and further k-points of its own for the field's response): 2.1 min on 16 vCPUs (AMD EPYC)."]}}